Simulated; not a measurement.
{"formula": "Na4Rh3IrS8", "space_group": "R-3m", "property": "Bader charges", "method": {"name": "r²SCAN, with Bader's analysis of the density", "program": "our DFT code", "known_error": "In our tests on over 100 crystals, our DFT code's and VASP's mean charges of an element differed by 0.01 e in the median, and by about 0.3 e at most, in perchlorates, where our DFT code's match a calculation with all the electrons."}, "notes": ["A Bader charge is not an oxidation state: in a salt it's usually smaller, and in an alloy it also counts how the atoms share the space.", "Our own script averages the atoms' charges, and gives any maximum of the density on a bond between two like atoms of a non-metal or metalloid to those atoms.", "The values leave out spin–orbit coupling."], "values": {"mean_charges_e": {"Na": 0.86, "Rh": 0.61, "Ir": 0.6, "S": -0.73}, "mean_basin_volumes_Å3": {"Na": 9.0, "Rh": 14.5, "Ir": 16.2, "S": 23.4}}, "structure": {"cell": {"a": 7.237, "c": 18.708}, "sites": [["Na", "3a", 0, 0, 0], ["Na", "9e", 0.5, 0, 0], ["Rh", "9d", 0.5, 0, 0.5], ["Ir", "3b", 0, 0, 0.5], ["S", "6c", 0, 0, 0.2306], ["S", "18h", 0.1665, 0.8335, 0.5633]], "relaxed_in": "r²SCAN", "starting_structure": "a calculated one from the Alexandria database"}, "ground_state": {"method": "r²SCAN", "program": "our DFT code", "energy_above_hull_meV_per_atom": 11, "magnetic_order": "none"}, "notes_on_the_results": {"notes": ["The remaining notes are on the crystal's structure and ground state.", "At its size, the gap in r²SCAN is typically 20 to 40% too narrow, by our tests, and can be under half the real one."]}, "run_times": {"this_property": ["Our DFT code, r²SCAN single point with Bader charges (16 atoms, 5×5×5 k-mesh): 26 s on 4 vCPUs (Intel Xeon)."]}}